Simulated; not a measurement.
{"formula": "Cu3TaSe2S2", "space_group": "Cmm2", "property": "elastic stiffness", "method": {"name": "r²SCAN, from the stresses under strains of about 1% with the atoms relaxed, at 0 K", "program": "dft", "known_error": "In our tests of r²SCAN on semiconductors and insulators without moments, the bulk modulus was typically 6% from the measured one (167 crystals), and the shear modulus 4%, mostly too high (57)."}, "notes": ["The constants are the independent ones, in Voigt's notation, with x along a and y in the plane of a and b.", "The first three moduli are a polycrystal's, as Hill's means of Reuss's and Voigt's bounds, and they give the sound speeds and the Debye temperature. The hydrostatic bulk modulus is a single crystal's, in the limit of zero pressure. The minimum conductivity is Cahill's estimate of what vibrations alone would carry in the same solid fully disordered, at high temperature, and isn't the crystal's.", "An elastically stable crystal can still have unstable vibrations.", "The values leave out spin–orbit coupling.", "The remaining notes are on the crystal's structure and ground state.", "r²SCAN puts Cu's and Ag's filled d levels too high, so such a compound's gap is typically 0.6 to 1.1 eV too narrow, and can close."], "structure": {"cell": {"a": 7.772, "b": 8.015, "c": 5.574}, "sites": [["Cu", "2a", 0, 0, 0], ["Cu", "4c", 0.25, 0.25, 0.4826], ["Ta", "2a", 0, 0, 0.4961], ["Se", "4d", 0.258, 0, 0.7446], ["S", "4e", 0, 0.2335, 0.2534]], "relaxed_in": "r²SCAN", "starting_structure": "a calculated one from the Materials Project"}, "values": {"bulk_modulus_GPa": 40.5, "shear_modulus_GPa": 25.9, "young_modulus_GPa": 64.1, "poisson_ratio": 0.24, "elastically_stable": true, "elastic_constants_GPa": {"C11": 81.0, "C12": 31.4, "C13": 16.2, "C22": 70.0, "C23": 15.7, "C33": 88.2, "C44": 20.2, "C55": 19.8, "C66": 36.2}, "density_g_per_cm3": 5.68, "hydrostatic_bulk_modulus_GPa": 40.4, "bulk_modulus_bounds_GPa": [40.4, 40.6], "shear_modulus_bounds_GPa": [24.9, 27.0], "universal_anisotropy_index": 0.42, "bulk_over_shear_modulus": 1.56, "young_moduli_along_x_y_z_GPa": [65.9, 56.8, 83.4], "linear_compressibilities_along_x_y_z_per_TPa": [7.09, 9.22, 8.39], "longitudinal_sound_speed_km_per_s": 3.64, "transverse_sound_speed_km_per_s": 2.14, "mean_sound_speed_km_per_s": 2.37, "debye_temperature_K": 253, "minimum_lattice_thermal_conductivity_W_per_m_K": 0.57}, "ground_state": {"method": "r²SCAN", "program": "dft", "energy_above_hull_meV_per_atom": 0, "magnetic_order": "none"}, "run_times": {"this_property": ["r²SCAN relaxation in a fixed cell for the elastic constants, 6 runs (8 atoms, 108 k-points): from 16 s to 26 s (both of those: 5 steps) on 16 vCPUs (AMD EPYC), summing to 2.0 min.", "r²SCAN relaxation in a fixed cell for the elastic constants (8 atoms, 108 k-points, 1 step): 19 s on 4 vCPUs (AMD EPYC).", "Together these used 33 vCPU-minutes."]}}